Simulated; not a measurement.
{"formula": "CuAl2", "space_group": "I4/mcm", "property": "relaxed structure and ground state", "method": {"name": "RPBE", "program": "dft", "in_general": "The crystal is relaxed with density functional theory in a plane-wave PAW code, using RPBE, a GGA functional, with spin. DFT starts from a learned potential's guess (PET-MAD or PET-OMat) where that lies near the starting structure, and from the starting structure too where the guess goes far. A few collinear magnetic orders are tried wherever a moment survives, and the relaxation keeps the starting symmetry unless such an order lowers it. All this is at 0 K, for perfectly ordered crystals, without zero-point energy, spin–orbit coupling, a Hubbard U or long-range dispersion forces."}, "values": {"volume_Å3_per_atom": 15.26, "density_g_per_cm3": 4.26, "formation_energy_eV_per_atom": -0.154, "band_gap_eV": 0.0, "magnetic_order": "none"}, "structure": {"cell": {"a": 6.1, "c": 4.921}, "sites": [["Cu", "4a", 0, 0, 0.25], ["Al", "8h", 0.1585, 0.6585, 0]], "relaxed_in": "RPBE", "starting_structure": "a measured one from the Crystallography Open Database", "before_relaxation": {"space_group": "I4/mcm", "cell": {"a": 6.067, "c": 4.877}, "sites": [["Cu", "4a", 0, 0, 0.25], ["Al", "8h", 0.1581, 0.6581, 0]]}}, "measured": ["Measured at an unlisted temperature: a = 6.067 Å and c = 4.877 Å (Meetsma et al., Journal of Solid State Chemistry, 1989; COD 9012196). The relaxed volume is 2.0% larger. In the measured cell, the relaxed fractional coordinates put every atom within 0.01 Å of its measured place."], "notes_on_the_results": {"notes": ["Relaxed CuAl₂: space group I4/mcm, 6 atoms in the primitive cell, 15.26 Å³ per atom, 4.26 g/cm³", "Neighbours: Cu has 2 Cu at 2.46 Å and 8 Al at 2.61 Å. Al has 4 Cu at 2.61 Å and 7 Al (1 at 2.73, 2 at 2.92 and 4 at 3.13 Å).", "Formation energy: −0.154 eV per atom, from fcc Cu (space group Fm-3m) and fcc Al (space group Fm-3m).", "Magnetism: no moments. No lower state came from starting with parallel spins.", "Band gap (RPBE): none, so it is a metal. The density of states at the Fermi level, averaged over about 0.1 eV, is 0.36 per eV per atom."]}, "run_times": {"this_calculation": ["RPBE single point, 5 runs (6 atoms): from 3 s (96 k-points, spin-polarised) to 4 s (7×7×7 k-mesh, spin-polarised, light settings) on 4 vCPUs, summing to 17 s.", "RPBE relaxation, 2 runs (6 atoms): 9 s (8×8×8 k-mesh, 7 steps) and 11 s (10×10×10 k-mesh, 5 steps) on 4 vCPUs (Intel Xeon).", "RPBE single point with band energies (6 atoms, 8×8×8 k-mesh, bands at 248 k-points): 9 s on 4 vCPUs (Intel Xeon).", "Together these used 3.1 vCPU-minutes."]}}